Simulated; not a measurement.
{"formula": "W4Co2C", "space_group": "Fd-3m", "property": "magnetocrystalline anisotropy and orbital moments", "method": {"name": "r²SCAN with spin–orbit coupling, by second variation with a local stand-in for r²SCAN's exchange–correlation kernel in the spins' response", "program": "dft", "known_error": "We haven't tested its orbital moments against measurements."}, "notes": ["Orbital moments are means over a site's atoms, within atomic spheres, in second variation, and positive where parallel to the atom's spin.", "The finest k-mesh has 125 points, with 194 empty bands and a smearing of 0.1 eV.", "An element's sites are numbered as they come in the structure.", "The remaining notes are on the crystal's structure and ground state.", "r²SCAN puts the magnetic metals Cr, Fe and Co too low in energy beside many of their compounds, so one that has been made can seem unstable, most of all where that element is among its competing phases.", "r²SCAN can give a metal moments that are too large, or that the real one lacks, and can choose the wrong order."], "structure": {"origin_choice": 2, "cell": {"a": 11.253}, "sites": [["W", "16c", 0, 0, 0], ["W", "48f", 0.4347, 0.125, 0.125], ["Co", "32e", 0.206, 0.206, 0.206], ["C", "16d", 0.5, 0.5, 0.5]], "relaxed_in": "r²SCAN", "starting_structure": "a calculated one from the Materials Project"}, "values": {"anisotropy_constant_MJ_per_m3": null, "spin_magnetisation_T": 0.24, "orbital_moments_μB": {"spins along a": {"W1": 0.005, "W2": -0.009, "Co": 0.059}}}, "ground_state": {"method": "r²SCAN", "program": "dft", "energy_above_hull_meV_per_atom": 50, "magnetic_order": "ferromagnetic"}, "notes_on_the_results": {"notes": ["Spin–orbit coupling is added to the collinear state by second variation. In r²SCAN the spin moments within atomic spheres are W1 −0.07, Co 0.97 μB.", "The crystal and its order are cubic, so to second order in the coupling no direction is favoured. The fourth-order constant that is left isn't calculated. In a metal it is usually some hundredths of a MJ/m³, but can be much more where an atom has a large orbital moment."]}, "run_times": {"this_property": ["r²SCAN single point with force-theorem magnetic anisotropy (28 atoms, 5×5×5 k-mesh, spin-polarised): 2.5 min on 16 vCPUs (AMD EPYC)."]}}